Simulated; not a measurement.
{"material": "amorphous Si₆₄Zn₂₃Zr₁₃ oxide", "family": "silicate glasses and oxynitrides", "design": {"base": "Si", "second": "Zr", "second_percent": 13, "third": "Zn", "third_percent": 23, "fourth": null, "fourth_percent": 0, "nitrogen": 0}, "nominal_atomic_percent": {"O": 63.9, "Si": 23.1, "Zn": 8.3, "Zr": 4.69}, "method": "One cell of this glass, which learned potentials quenched from the melt and DFT then relaxed. One cell's values scatter about the glass's. Springs kept the hot anions from pairing. So fast a quench leaves more disorder than a real glass has, and the composition may really crystallise or unmix. VASP then calculated the cells in r²SCAN+rVV10 at one k-point, without spin. A cell counts as relaxed if no force is over 0.15 eV/Å. A learned potential proposes how the ions follow a strain or a field, and directions in which it slides are pinned. That can leave one cell's modulus a fifth too high. The moduli are Voigt's averages, an upper bound. Neighbours are counted within 1.32 times the cation's usual distance to its three nearest anions, and their means are over the cations. The mean bond length averages each kind of bond's median. The formation energy is from the elements' crystals and molecules, whose runs had their own cutoff and k-meshes, with no correction. The electrons' responses are plain r²SCAN's. The spectrum is of independent electrons on a finer mesh, with the empty bands raised by HSE06's shift. Tauc's line is fitted where α is 30,000 to 200,000 per cm, and no gap is given where it ends well below the cells' lowest transitions. The index is at 633 nm, from ε∞ in a finite field, with that spectrum's dispersion.", "check_against_measurements": {"summary": "Against measurements on dense films and bulk glasses of oxides and oxynitrides, this method's mean error, and its root-mean-square error in a change, were: density 1% low and 5% (45 cases); Young's modulus 18% low and 21% (29 cases); index 1% high and 3% (34 cases); dielectric constant κ 3% low and 37% (76 cases); Tauc gap 13% low and 23% (31 cases, and 1 with no value). Over amorphous materials of all sorts, they were 1% high and 2% for 50 bond lengths, and 1% high and 13% for 53 coordination numbers. No formation energy or thermal conductivity was compared.", "properties": {"density": {"bar": "met", "least_change_taken_as_resolved": "12%"}, "Young's modulus": {"bar": "missed, with an error in a change of 21% (23% among films), against a bar of 11% and 64% for predicting no change", "least_change_taken_as_resolved": "26%"}, "refractive index": {"bar": "missed, with an error in a change of 4.1% among films, against a bar of 3.5% and 19% for predicting no change", "least_change_taken_as_resolved": "7%"}, "dielectric constant κ": {"bar": "missed, with an error in a change of 37% (45% among films), against a bar of 15% and 90% for predicting no change", "least_change_taken_as_resolved": "45%"}, "Tauc gap": {"bar": "missed, with an error in a change of 23%, against a bar of 9% and 39% for predicting no change", "least_change_taken_as_resolved": "26%"}, "mean bond length": {"bar": "missed, with an error in a change of 2.7% among films, against a bar of 2% and 22% for predicting no change", "least_change_taken_as_resolved": "4%"}, "mean coordination number": {"bar": "missed, with an error in a change of 13% (15% among films), against a bar of 10% and 69% for predicting no change", "least_change_taken_as_resolved": "17%"}}}, "atoms_in_the_cell": {"O": 63, "Si": 23, "Zn": 9, "Zr": 4}, "density_g_per_cm3": 3.287, "youngs_modulus_gpa": 77.572, "mean_coordination": 4.139, "mean_bond_length_angstrom": 1.77, "formation_energy_ev_per_atom": -2.774, "static_dielectric_constant": 7.295, "refractive_index": 1.651, "tauc_gap_ev": 5.846, "bulk_modulus_gpa": 55.572, "shear_modulus_gpa": 30.604, "electronic_dielectric_constant": 2.68, "hse06_gap_between_levels_at_gamma_ev": 5.348, "failures": [], "structure_from_the_learned_potential": {"cubic_cell_side_angstrom": 10.995, "positions_angstrom": {"O": [[1.078, 10.175, 1.976], [5.344, 7.967, 10.864], [4.049, 0.357, 6.369], [10.235, 5.09, 6.592], [9.229, 2.894, 10.011], [7.952, 8.265, 10.517], [0.28, 6.65, 8.681], [6.546, 0.94, 5.915], [5.554, 3.579, 2.464], [0.001, 0.591, 8.032], [8.997, 5.331, 10.99], [9.301, 10.658, 6.371], [6.361, 10.443, 10.794], [10.125, 6.059, 3.771], [3.795, 0.219, 1.923], [4.462, 1.37, 10.68], [5.554, 0.548, 8.472], [7.863, 5.513, 5.746], [10.657, 7.583, 0.527], [0.052, 8.372, 3.691], [1.026, 3.328, 7.346], [1.732, 3.339, 2.399], [2.835, 7.086, 10.34], [7.939, 2.963, 7.676], [7.735, 3.225, 4.038], [0.922, 7.109, 5.884], [9.849, 9.201, 8.549], [3.381, 9.654, 10.522], [6.064, 7.02, 6.844], [10.444, 3.499, 1.244], [2.461, 4.734, 9.067], [5.999, 9.576, 6.888], [2.51, 0.961, 8.863], [1.648, 2.367, 10.99], [5.418, 5.258, 5.033], [3.407, 4.45, 3.991], [2.39, 9.611, 4.235], [5.368, 10.226, 3.802], [7.944, 3.212, 1.419], [3.964, 8.309, 5.893], [4.156, 1.608, 4.037], [6.379, 1.246, 2.65], [8.522, 6.458, 8.212], [1.677, 9.611, 7.765], [6.552, 5.986, 2.105], [6.837, 8.714, 1.853], [0.961, 3.986, 4.849], [1.994, 1.67, 5.577], [9.458, 7.52, 5.898], [8.758, 0.487, 3.974], [1.291, 5.026, 0.339], [3.065, 5.456, 6.457], [10.332, 2.013, 5.542], [8.516, 0.574, 8.757], [1.687, 5.936, 2.954], [0.953, 10.572, 10.261], [0.243, 10.819, 4.518], [6.878, 2.021, 10.051], [3.872, 5.001, 0.459], [4.324, 8.197, 8.483], [4.199, 3.09, 6.14], [4.639, 7.358, 2.804], [6.788, 7.474, 4.279]], "Si": [[1.032, 3.508, 0.939], [8.147, 2.154, 9.033], [6.945, 2.801, 2.615], [2.645, 5.481, 10.499], [9.079, 3.762, 0.377], [3.958, 8.246, 10.063], [10.679, 7.231, 4.814], [0.951, 9.77, 3.516], [9.045, 6.14, 6.765], [5.61, 0.143, 6.95], [6.506, 6.376, 5.456], [5.814, 0.812, 10.05], [3.608, 1.696, 5.526], [5.055, 8.263, 7.065], [4.879, 0.583, 3.01], [6.291, 7.457, 2.699], [1.812, 4.469, 3.551], [1.303, 10.904, 8.707], [6.652, 8.894, 0.201], [9.886, 0.472, 5.082], [4.009, 4.603, 5.541], [9.611, 10.693, 7.978], [0.771, 2.7, 5.878]], "Zn": [[7.111, 10.782, 4.305], [2.61, 9.701, 6.145], [0.409, 9.25, 0.454], [2.081, 2.809, 9.015], [4.056, 8.74, 3.965], [0.252, 8.261, 7.589], [0.2, 6.596, 2.004], [8.93, 4.685, 4.107], [7.593, 2.566, 5.917]], "Zr": [[2.793, 0.449, 0.202], [4.645, 5.253, 2.236], [1.166, 5.455, 7.322], [9.383, 7.013, 9.954]]}}, "structure_relaxed_by_dft": {"cubic_cell_side_angstrom": 10.961, "positions_angstrom": {"O": [[1.091, 10.158, 1.946], [5.32, 7.958, 10.857], [4.037, 0.344, 6.356], [10.215, 5.064, 6.57], [9.223, 2.865, 9.986], [7.922, 8.27, 10.467], [0.27, 6.629, 8.663], [6.531, 0.939, 5.914], [5.525, 3.547, 2.464], [10.96, 0.588, 7.97], [8.956, 5.314, 10.942], [9.26, 10.621, 6.322], [6.336, 10.439, 10.796], [10.11, 6.034, 3.734], [3.783, 0.168, 1.922], [4.428, 1.393, 10.679], [5.516, 0.525, 8.471], [7.847, 5.467, 5.716], [10.613, 7.57, 0.52], [0.06, 8.36, 3.667], [1.017, 3.317, 7.341], [1.713, 3.334, 2.41], [2.813, 7.083, 10.337], [7.931, 2.966, 7.646], [7.707, 3.208, 4.02], [0.922, 7.099, 5.868], [9.817, 9.166, 8.506], [3.355, 9.645, 10.466], [6.055, 6.973, 6.84], [10.394, 3.5, 1.267], [2.445, 4.733, 9.051], [5.995, 9.534, 6.873], [2.511, 0.968, 8.827], [1.63, 2.37, 0.002], [5.403, 5.245, 5.001], [3.399, 4.416, 3.993], [2.392, 9.596, 4.22], [5.358, 10.17, 3.805], [7.905, 3.191, 1.399], [3.959, 8.262, 5.875], [4.146, 1.586, 4.021], [6.358, 1.219, 2.622], [8.479, 6.428, 8.18], [1.685, 9.58, 7.743], [6.562, 5.949, 2.115], [6.844, 8.689, 1.858], [0.959, 3.999, 4.857], [1.986, 1.677, 5.56], [9.418, 7.486, 5.861], [8.72, 0.493, 3.93], [1.272, 5.03, 0.357], [3.063, 5.434, 6.453], [10.286, 2.019, 5.518], [8.485, 0.569, 8.722], [1.711, 5.939, 2.956], [0.925, 10.57, 10.22], [0.243, 10.807, 4.483], [6.849, 2.035, 10.01], [3.86, 4.974, 0.457], [4.315, 8.159, 8.466], [4.211, 3.069, 6.131], [4.639, 7.323, 2.791], [6.781, 7.458, 4.28]], "Si": [[1.013, 3.506, 0.951], [8.128, 2.151, 9.002], [6.921, 2.772, 2.601], [2.632, 5.477, 10.483], [9.043, 3.749, 0.373], [3.942, 8.231, 10.04], [10.652, 7.212, 4.782], [0.959, 9.756, 3.492], [9.019, 6.108, 6.737], [5.598, 0.134, 6.946], [6.497, 6.348, 5.442], [5.778, 0.83, 10.041], [3.601, 1.683, 5.51], [5.05, 8.221, 7.05], [4.871, 0.554, 3.0], [6.295, 7.427, 2.698], [1.809, 4.469, 3.556], [1.301, 10.883, 8.667], [6.633, 8.887, 0.216], [9.847, 0.483, 5.04], [4.009, 4.58, 5.533], [9.573, 10.656, 7.929], [0.757, 2.699, 5.868]], "Zn": [[7.094, 10.725, 4.319], [2.626, 9.675, 6.128], [0.366, 9.248, 0.431], [2.095, 2.808, 8.988], [4.039, 8.695, 3.948], [0.262, 8.237, 7.546], [0.226, 6.574, 1.973], [8.9, 4.669, 4.067], [7.565, 2.572, 5.891]], "Zr": [[2.76, 0.449, 0.227], [4.632, 5.225, 2.24], [1.167, 5.436, 7.31], [9.35, 7.002, 9.91]]}}, "run_times": ["melt and quench on the learned potential PET-MAD-S 1.6 (with VASP's single points, to correct its pressure), 6 runs (99 to 100 atoms): 3,002 to 3,280 s each on 4 vCPUs (Intel Xeon).", "r²SCAN+rVV10 relaxation in VASP, 6 runs (99 to 100 atoms): 469 to 2,250 s each on 16 vCPUs (AMD EPYC, Intel Xeon).", "r²SCAN response to a field in VASP, 4 runs (99 to 100 atoms): 1,294 to 2,435 s each on 16 vCPUs (AMD EPYC).", "r²SCAN response to a field in VASP (again, by damped steps, as the Born charges had missed their sum rule) (100 atoms): 3,309 s on 16 vCPUs (AMD EPYC).", "r²SCAN+rVV10 force constants in VASP, 4 runs (99 to 100 atoms): 904 to 1,300 s each on 16 vCPUs (Intel Xeon).", "r²SCAN+rVV10 elastic constants in VASP, 6 runs (99 to 100 atoms): 1,569 to 3,018 s each on 16 vCPUs (AMD EPYC, Intel Xeon).", "HSE06 levels in VASP, 4 runs (99 to 100 atoms): 200 to 305 s each on 16 vCPUs (AMD EPYC, Intel Xeon).", "r²SCAN optical spectrum in VASP, 4 runs (99 to 100 atoms): 519 to 881 s each on 16 vCPUs (AMD EPYC)."]}